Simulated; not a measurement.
{"formula": "RbZnBP2O8", "space_group": "P-1", "property": "lattice thermal conductivity", "of": {"temperature_K": 300}, "method": {"name": "the phonons' Boltzmann equation with three-phonon, four-phonon and isotope scattering, and wave-like tunnelling between branches, on forces from r²SCAN", "program": "The DFT code, phono3py 4.13 and FourPhonon 1.3, with our own scripts for the force constants", "known_error": "In our test of r²SCAN near 300 K on 44 crystals that are bonded in three dimensions, it lay typically 13% above single crystals' measured values and 50% above polycrystals', and one in ten was off by a factor of 2."}, "notes": ["The conductivity is a mean over directions, for the perfect lattice as it is at 0 K, whether or not that survives to this temperature.", "The force constants were fitted to the forces in 142 randomly displaced supercells, with Born charges found by perturbation theory with r²SCAN.", "The strongest bonds set the cubic forces' share, which says little of a loosely held atom.", "The carriers' medians are weighted by the heat that each mode carries, and that of the free path needn't be the product of the other two. These medians follow whichever modes still carry the heat, so more scattering can raise them.", "The carriers' speed along a direction is only its part that way, and the figures that name no direction are of the mean.", "Branches are counted from the lowest at each wavevector.", "The phonons' mesh has 245 wavevectors, and a listed mode's share of the heat is that of all its equivalent wavevectors together. The modes nearest Γ also stand for the longer waves that the mesh misses, so their shares, and those of the lowest frequencies, depend on the mesh. The four-phonon rates are sampled at random, so the lifetime and share of a mode that is scattered mostly that way can be far off.", "Tunnelling between branches is in the conductivity, and is left out of the shares of the heat and of the medians.", "Wavevectors q are in the reciprocal axes of the conventional cell.", "The remaining notes are on the crystal's structure and ground state.", "The gap in r²SCAN is typically 20 to 30% too narrow, by our tests."], "structure": {"cell": {"a": 7.46, "b": 7.632, "c": 7.855, "alpha": 118.78, "beta": 101.7, "gamma": 103.62}, "sites": [["Rb", "2i", 0.229, 0.3367, 0.0852], ["Zn", "2i", 0.3016, 0.7058, 0.7585], ["B", "2i", 0.2016, 0.9251, 0.4314], ["P", "2i", 0.0499, 0.2211, 0.4158], ["P", "2i", 0.465, 0.8877, 0.2234], ["O", "2i", 0.0519, 0.7515, 0.4225], ["O", "2i", 0.0935, 0.818, 0.7797], ["O", "2i", 0.095, 0.0127, 0.3353], ["O", "2i", 0.2379, 0.4206, 0.5201], ["O", "2i", 0.3036, 0.8139, 0.3005], ["O", "2i", 0.3356, 0.0967, 0.6467], ["O", "2i", 0.4118, 0.6993, 0.0009], ["O", "2i", 0.4808, 0.1006, 0.2484]], "relaxed_in": "r²SCAN", "starting_structure": "a measured one from the Crystallography Open Database"}, "values": {"conductivity_W_per_m_K": 1.3, "conductivity_by_axis_W_per_m_K": {"a": 1.8, "b": 1.1, "c": 1.4}, "principal_conductivities_W_per_m_K": [0.88, 1.4, 1.8], "isotopically_pure_conductivity_W_per_m_K": 1.4, "conductivity_in_100_nm_grains_W_per_m_K": 1.2, "conductivity_by_axis_within_one_100_nm_grain_W_per_m_K": {"a": 1.6, "b": 0.94, "c": 1.2}, "frequency_below_which_heat_is_carried_in_100_nm_grains_cm-1": {"50%": 51, "90%": 511}, "percent_of_heat_by_the_lowest_three_branches_in_100_nm_grains": 52, "lattice_thermal_diffusivity_mm2_per_s": 0.71, "isochoric_heat_capacity_MJ_per_m3_K": 1.9, "heat_carriers": {"median_free_path_nm": 10, "median_speed_km_per_s": 2.2, "median_lifetime_ps": 4.4, "percent_of_heat_capacity_that_carries_half_the_heat": 0.84}, "heat_carriers_along_the_best_direction": {"median_speed_km_per_s": 1.6, "median_lifetime_ps": 2.8, "percent_of_heat_capacity_that_carries_half_the_heat": 1.7}, "heat_carriers_along_the_worst_direction": {"median_speed_km_per_s": 1.4, "median_lifetime_ps": 6.5, "percent_of_heat_capacity_that_carries_half_the_heat": 0.27}, "frequency_below_which_heat_is_carried_cm-1": {"50%": 39, "90%": 420}, "percent_of_heat_by_frequency_cm-1": {"0 to 100": 74, "100 to 200": 9, "200 to 300": 5, "300 to 400": 2, "400 to 500": 1, "500 to 600": 2, "600 to 700": 4, "over 700": 3}, "percent_of_heat_by_branch": {"1": 24, "2": 22, "3": 14, "4": 4, "5": 3, "6": 2, "7 to 78": 32}, "modes_that_carry_the_most_heat": [{"branch": 2, "at": "q = (1/7, 0, 0)", "equivalent_wavevectors": 2, "frequency_cm-1": 26, "speed_km_per_s": 3.7, "lifetime_ps": 18, "percent_of_heat": 3.6}, {"branch": 3, "at": "q = (1/7, 0, 0)", "equivalent_wavevectors": 2, "frequency_cm-1": 30, "speed_km_per_s": 4.2, "lifetime_ps": 13, "percent_of_heat": 3.4}, {"branch": 1, "at": "q = (0, 1/7, −1/5)", "equivalent_wavevectors": 2, "frequency_cm-1": 20, "speed_km_per_s": 2.7, "lifetime_ps": 21, "percent_of_heat": 3.1}, {"branch": 1, "at": "q = (1/7, 0, 0)", "equivalent_wavevectors": 2, "frequency_cm-1": 16, "speed_km_per_s": 2.7, "lifetime_ps": 27, "percent_of_heat": 2.9}, {"branch": 2, "at": "q = (1/7, −1/7, 0)", "equivalent_wavevectors": 2, "frequency_cm-1": 20, "speed_km_per_s": 2.7, "lifetime_ps": 24, "percent_of_heat": 2.7}, {"branch": 2, "at": "q = (0, 1/7, 0)", "equivalent_wavevectors": 2, "frequency_cm-1": 17, "speed_km_per_s": 2.8, "lifetime_ps": 21, "percent_of_heat": 2.6}, {"branch": 1, "at": "q = (0, 1/7, 0)", "equivalent_wavevectors": 2, "frequency_cm-1": 14, "speed_km_per_s": 2.2, "lifetime_ps": 30, "percent_of_heat": 2.2}, {"branch": 2, "at": "q = (0, 1/7, −1/5)", "equivalent_wavevectors": 2, "frequency_cm-1": 30, "speed_km_per_s": 3.7, "lifetime_ps": 7.7, "percent_of_heat": 2.0}], "heat_capacity_weighted_anharmonic_linewidth_percent_of_frequency": 3.3, "cubic_forces_at_classical_thermal_displacements_percent_of_harmonic": 13, "four_phonon_percent_of_heat_carrying_phonons_scattering": 17, "tunnelling_percent_of_conductivity": 24}, "ground_state": {"method": "r²SCAN", "program": "dft", "energy_above_hull_meV_per_atom": 0, "magnetic_order": "none"}, "notes_on_the_results": {"notes": ["The direction of the lowest principal value lies 14° from the normal to a and c.", "The conductivity would be 19% higher without four-phonon scattering, and unchanged in the relaxation-time approximation.", "Our own correction for the longest sound waves, which phono3py's mesh samples poorly, gives 13% of the conductivity.", "The grains' walls are taken to scatter every phonon. The conductivity in grains includes 0.32 W/(m K) of tunnelling, which was calculated again with the walls' scattering added to the modes' widths. The values by axis within one grain include tunnelling.", "Tunnelling isn't calculated again for the mean values without four-phonon scattering and with one isotope of each element, but is held at 0.32 W/(m K).", "By the fitted force constants, the lowest optical mode at Γ is 50 cm⁻¹, with 96% of its kinetic energy on Rb; and the lowest mode of the waves that double the cell, at q = (0, 1/2, 0), is 32 cm⁻¹, moving the atoms mostly along a, with 43% of its kinetic energy on Rb, 28% on O, 14% on P and 14% on Zn. Under 40 cm⁻¹ the fit can be off by tens of cm⁻¹, and can hide a weak instability. A mode can be low because its atoms are heavy, so these shares needn't show which atom is held most loosely.", "A separate calculation of its harmonic spectrum, by frozen waves, found no imaginary mode at its own wavevectors."]}, "run_times": {"this_property": ["Drawing of randomly displaced supercells: 6 s on 4 vCPUs (AMD EPYC).", "r²SCAN single point, 138 runs: from 4 s (104 atoms, 2 k-points) to 36 s (130 atoms, 9 k-points) on 16 vCPUs, summing to 25 min.", "r²SCAN single point, 8 runs: from 17 s to 27 s (both of those: 78 atoms, 2 k-points) on 4 vCPUs (Intel Xeon), summing to 3.2 min.", "r²SCAN DFPT permittivity and Born charges with their ground state (26 atoms, 3×3×3 k-mesh, further k-points of its own for the field's response): 11 s on 16 vCPUs (AMD EPYC).", "phono3py and FourPhonon, phonon Boltzmann transport with three-phonon scattering and randomly sampled four-phonon processes, after a fit of force constants to given forces (26 atoms, 245 three-phonon q-points): 25 min on 16 vCPUs (AMD EPYC).", "Together these used 14 vCPU-hours."]}}